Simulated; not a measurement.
{"material": "amorphous In₅Se₅₅Te₄₀", "family": "selector and phase-change alloys", "design": {"base": "Se", "second": "In", "second_percent": 5, "third": "Te", "third_percent": 40, "fourth": null, "fourth_percent": 0}, "nominal_atomic_percent": {"In": 5.0, "Se": 55.0, "Te": 40.0}, "method": "One cell of this glass. A learned potential (a NEP) made a melt of about 100 atoms at 1400 K. The DFT code then cooled it on r²SCAN+rVV10's own forces, from 1200 to 300 K at 14 K/ps under 0.3 GPa, at Γ, with large-core PAW datasets, a cutoff of 300 eV, a smearing of 0.15 eV, steps of 10 fs and a loose convergence of the electrons. It then relaxed the atoms and the volume at 0 K, with its usual datasets. One cell's values scatter about the glass's. The load was chosen to bring six trial glasses near their measured densities when a learned potential cooled them. So fast a quench leaves more disorder than a real glass has, and the composition may really crystallise or unmix. The DFT code calculated the cells in r²SCAN+rVV10 at Γ, without spin. A cell counts as relaxed if no force is over 0.15 eV/Å. A learned potential proposes how the ions follow a strain or a field, and directions in which it slides are pinned. That can leave one cell's modulus a fifth too high. The moduli are Voigt's averages, an upper bound. Neighbours are counted within 0.4 Å of the sum of their covalent radii but not across four-membered rings, and their means are over the atoms. The mean bond length averages each kind of bond's median. The formation energy is from the elements' crystals, in the same build and at the same cutoff but on their own k-meshes, with no correction. The electrons' responses are plain r²SCAN's. ε∞ and the Born charges are by perturbation theory, on a shifted 2×2×2 mesh. The spectrum is the DFT code's, of independent electrons on a 2×2×2 mesh, with the empty bands raised by HSE06's shift. Tauc's line is fitted where α is 100,000 to 400,000 per cm. The index is at 1550 nm, from that spectrum alone. The index leaves out the defects' absorption, below the Tauc gap or under 0.25 eV in r²SCAN. From that cut up to the foot of the range of Tauc's fit, or to 0.2 eV above the cut if that is higher, ε₂ is capped by a curve of Tauc's form, (1 − cut/E)², which is scaled to meet the spectrum there, so that ε₂ falls to zero with no step. That shape is a choice. The cut, and the share of ε₂ that the cap keeps, are the whole glass's. A nearly gapless cell's index can be a fifth from the others'. The gap between a cell's HSE06 levels is left out where its gap at Γ in r²SCAN+rVV10 is under 0.25 eV, as such a cell may have a lower state with spin.", "check_against_measurements": "None of these values has been checked against measurements.", "atoms_in_the_cell": {"In": 4, "Se": 55, "Te": 40}, "density_g_per_cm3": 5.056, "youngs_modulus_gpa": null, "mean_coordination": 2.182, "mean_bond_length_angstrom": 2.569, "formation_energy_ev_per_atom": 0.031, "refractive_index": 3.648, "tauc_gap_ev": 0.533, "bulk_modulus_gpa": null, "shear_modulus_gpa": null, "hse06_gap_between_levels_at_gamma_ev": null, "failures": ["It gave no response to a field. Its gap in r²SCAN is under 0.25 eV, at Γ or on a 2×2×2 mesh, which is too narrow for a response to a field."], "structure_relaxed_by_dft": {"cubic_cell_side_angstrom": 14.818, "positions_angstrom": {"In": [[2.885, 11.336, 0.57], [14.795, 13.156, 13.689], [8.489, 3.838, 0.178], [9.88, 9.194, 4.58]], "Se": [[10.175, 11.734, 1.812], [9.802, 10.132, 10.355], [1.047, 1.267, 8.089], [0.217, 14.207, 1.237], [14.325, 12.74, 7.179], [2.202, 2.952, 6.892], [5.937, 4.982, 7.084], [11.973, 4.012, 10.852], [0.713, 14.465, 6.232], [9.215, 0.058, 2.057], [6.645, 12.494, 7.204], [11.568, 3.288, 4.198], [4.718, 13.821, 7.077], [2.29, 7.692, 6.918], [8.829, 6.122, 1.425], [6.821, 5.912, 9.095], [9.915, 7.004, 12.128], [10.521, 2.594, 13.978], [1.559, 11.43, 2.956], [10.798, 12.163, 9.887], [4.24, 8.406, 9.754], [1.067, 7.254, 10.15], [10.839, 8.318, 13.879], [1.797, 9.161, 3.606], [9.708, 3.169, 5.664], [1.698, 5.229, 9.228], [8.649, 11.445, 13.023], [10.601, 7.013, 7.996], [14.051, 0.413, 12.322], [8.0, 2.854, 4.099], [12.537, 11.547, 13.392], [4.702, 9.488, 0.795], [3.774, 13.737, 1.004], [7.843, 0.032, 0.092], [3.353, 10.205, 10.93], [6.573, 11.757, 9.494], [10.614, 6.713, 5.241], [2.536, 6.22, 5.205], [13.346, 9.525, 8.413], [11.772, 14.222, 4.419], [9.14, 10.301, 6.823], [7.844, 0.506, 3.902], [4.566, 3.87, 4.174], [1.818, 11.16, 9.335], [1.551, 1.786, 3.464], [7.757, 4.086, 12.417], [4.582, 14.02, 12.262], [6.359, 2.648, 1.086], [2.937, 14.711, 13.866], [13.894, 5.617, 7.201], [12.432, 6.98, 0.031], [1.252, 10.935, 13.481], [0.682, 5.268, 1.46], [10.156, 13.703, 6.011], [11.899, 0.455, 9.218]], "Te": [[9.268, 5.139, 9.01], [6.057, 6.726, 13.159], [14.631, 6.808, 12.402], [13.127, 1.469, 5.171], [4.985, 4.679, 1.754], [7.643, 0.229, 10.9], [5.772, 11.682, 3.717], [5.444, 7.563, 3.896], [11.559, 8.181, 10.458], [14.452, 10.48, 10.48], [11.316, 11.641, 7.172], [11.19, 6.145, 2.26], [8.548, 9.771, 2.213], [12.587, 2.677, 0.595], [6.924, 12.523, 14.712], [12.475, 10.385, 4.312], [4.049, 1.41, 3.806], [5.65, 9.501, 13.231], [1.998, 2.172, 11.263], [0.412, 4.368, 5.532], [13.168, 7.769, 5.46], [2.575, 7.054, 0.987], [7.318, 6.071, 5.225], [5.658, 1.518, 7.096], [3.14, 14.723, 10.25], [0.782, 9.578, 5.959], [12.494, 2.891, 8.633], [14.102, 4.173, 12.297], [12.57, 14.804, 1.296], [8.055, 1.181, 8.358], [14.093, 14.179, 9.936], [12.498, 10.806, 1.392], [5.799, 9.709, 5.649], [3.371, 6.105, 13.235], [6.172, 2.094, 12.306], [10.599, 13.091, 12.894], [6.694, 9.235, 9.328], [3.77, 4.182, 10.422], [3.382, 12.76, 4.581], [1.247, 2.81, 1.139]]}}, "notes_on_the_results": {"why_null": "Values of hse06_gap_between_levels_at_gamma_ev that aren't known to be sound are left out. Values of youngs_modulus_gpa, bulk_modulus_gpa and shear_modulus_gpa that aren't known to be sound are left out."}, "run_times": ["melt and quench on a learned NEP in LAMMPS, and an anneal on PET-MAD-S 1.6, of which only 4 hot melts are used here, 6 runs (99 to 101 atoms): 825 to 1,282 s each on 4 vCPUs (AMD EPYC).", "r²SCAN+rVV10 dynamics in the DFT code, for one of a quench's four stages, 16 runs (99 to 101 atoms): 184 to 269 s each on one H100.", "r²SCAN+rVV10 relaxation, 4 runs (99 to 101 atoms): 126 to 259 s each on 8 vCPUs (AMD EPYC).", "r²SCAN optical spectrum and HSE06 levels in the DFT code, 4 runs (99 to 101 atoms): 155 to 261 s each on 16 vCPUs (AMD EPYC).", "r²SCAN+rVV10 elastic constants in the DFT code, with the ions' moves proposed by the learned potential PET-MAD-S 1.6, 4 runs (99 to 101 atoms): 365 to 943 s each on 16 vCPUs (Intel Xeon).", "r²SCAN response to a field in the DFT code, 2 runs (101 atoms): 22 to 32 s each on one H100.", "r²SCAN+rVV10 force constants in the DFT code, along moves proposed by the learned potential PET-MAD-S 1.6, 2 runs (101 atoms): 170 to 185 s each on 16 vCPUs (AMD EPYC, Intel Xeon)."]}